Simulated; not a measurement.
{"formula": "HfRuIrIn", "space_group": "F-43m", "property": "Mössbauer parameters", "of": {"nucleus": "99Ru"}, "method": {"name": "r²SCAN", "program": "dft", "known_error": "In our tests its isomer shifts missed 11 measured ones by 0.06 mm/s on average, of a range of 1.9."}, "notes": ["The parameters are for atoms at rest. Velocities are for the γ ray of 89.4 keV.", "The isomer shift is against Ru metal, from the density at the nucleus by a straight line that is fitted to the measured shifts of 11 sites. Four of those are complex ions, which we calculated in salts of our own choice.", "The values leave out spin–orbit coupling."], "structure": {"cell": {"a": 6.433}, "sites": [["Hf", "4a", 0, 0, 0], ["Ru", "4c", 0.25, 0.25, 0.25], ["Ir", "4d", 0.75, 0.75, 0.75], ["In", "4b", 0.5, 0.5, 0.5]], "relaxed_in": "r²SCAN", "starting_structure": "a calculated one from the Open Quantum Materials Database"}, "values": {"sites": {"Ru": {"isomer_shift_mm_per_s": -0.57, "quadrupole_coupling_mm_per_s": 0}}}, "ground_state": {"method": "r²SCAN", "program": "dft", "energy_above_hull_meV_per_atom": 0, "magnetic_order": "none"}, "notes_on_the_results": {"notes": ["By Löwdin's projections, Ru's d orbitals hold 7.54 electrons. These counts move charge from anions to cations, so they compare only between sites with like neighbours, and to about 0.03 electron."]}, "run_times": {"this_property": ["r²SCAN single point with electric field gradients, 2 runs (4 atoms): 19 s (18×18×18 k-mesh) and 38 s (25×25×25 k-mesh) on 4 vCPUs (AMD EPYC).", "r²SCAN single point (4 atoms, 15×15×15 k-mesh): 16 s on 4 vCPUs (AMD EPYC).", "Together these used 4.9 vCPU-minutes."]}}